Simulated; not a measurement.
{"formula": "Ba2La3Se6", "space_group": "C2/m", "property": "plasma frequency and Fermi velocity", "method": {"name": "r²SCAN+rVV10", "program": "The DFT code and BoltzTraP2 26.3.1", "known_error": "In our tests on 28 metals, its plasma frequencies missed the measured ones by 13% in the median and were mostly too high, most of all in the magnets Fe and FeSn, at 1.7 and 2.6 times the measured."}, "notes": ["BoltzTraP2 interpolated the bands from 424 irreducible k-points. The sums over the Fermi surface are at 300 K, without spin–orbit coupling. The plasma frequency is Drude's, unscreened. All electrons are taken to have one mean free path λ, which isn't calculated. Correlations that make electrons heavier are left out."], "structure": {"cell": {"a": 7.594, "b": 13.129, "c": 7.919, "beta": 108.43}, "sites": [["Ba", "4g", 0, 0.1677, 0], ["La", "2c", 0, 0, 0.5], ["La", "4h", 0, 0.3361, 0.5], ["Se", "4i", 0.2551, 0, 0.2735], ["Se", "8j", 0.2387, 0.1683, 0.7223]], "relaxed_in": "r²SCAN+rVV10", "starting_structure": "a calculated one from the Alexandria database"}, "values": {"plasma_frequency_eV": 2.22, "rms_fermi_velocity_1e5_m_per_s": 4.51, "resistivity_times_mean_free_path_1e-16_ohm_m2": 45.8, "lowest_plasma_frequency_eV": 2.09, "highest_plasma_frequency_eV": 2.4, "resistivity_times_mean_free_path_along_best_axis_1e-16_ohm_m2": 40.1, "resistivity_times_mean_free_path_along_worst_axis_1e-16_ohm_m2": 50.7}, "ground_state": {"method": "r²SCAN+rVV10", "program": "dft", "energy_above_hull_meV_per_atom": 62, "magnetic_order": "none"}, "notes_on_the_results": {"notes": ["The plasma frequency is 2.40 eV at 10° from [101], 2.16 along b and 2.09 at 7° from [10−1], with a root mean square of 2.22. On their own k-mesh, these sums have 0.32 states per eV and atom at the Fermi level.", "The resistivity times λ is 40.1 × 10⁻¹⁶ Ω m² at 12° from [101], 47.9 along b and 50.7 at 10° from [10−1], with a harmonic mean of 45.8."]}, "run_times": {"this_property": ["r²SCAN+rVV10 single point with band energies, 5 runs (11 atoms, 135 k-points): from 16 s (bands at 63 k-points) to 36 s (bands at 424 k-points) on 16 vCPUs (AMD EPYC), summing to 2.3 min.", "BoltzTraP2, band interpolation and Boltzmann transport, 3 runs (11 atoms, 3 bands): from 2 s (63 irreducible k-points) to 3 s (424 irreducible k-points) on 4 vCPUs (AMD EPYC), summing to 7 s.", "Together these used 37 vCPU-minutes."]}}